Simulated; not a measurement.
{"formula": "C26H16N8O2", "space_group": "P-1", "property": "Bader charges", "method": {"name": "r²SCAN+rVV10, with Bader's analysis of the density", "program": "our DFT code", "known_error": "In our tests on over 100 crystals, our DFT code's and VASP's mean charges of an element differed by 0.01 e in the median, and by about 0.3 e at most, in perchlorates, where our DFT code's match a calculation with all the electrons."}, "notes": ["Sites are numbered by element in the order of the structure's list, and are given only where an element's atoms differ by 0.05 e or more.", "A Bader charge is not an oxidation state: in a salt it's usually smaller, and in an alloy it also counts how the atoms share the space.", "Our own script averages the atoms' charges, and gives any maximum of the density on a bond between two like atoms of a non-metal or metalloid to those atoms."], "caution": "The crystal's structure or ground state is in some doubt; see the notes after the results.", "values": {"mean_charges_e": {"C": 0.29, "H": 0.21, "O": -1.24, "N": -1.04}, "charges_of_unlike_sites_e": {"C1": 1.24, "C2": -0.03, "C3": -0.01, "C4": -0.03, "C5": 0.44, "C6": -0.03, "C7": 0.0, "C8": 0.96, "C9": 0.21, "C10": 0.0, "C11": 0.96, "C12": 0.05, "C13": 0.0, "H1": 0.09, "H2": 0.64, "H3": 0.07, "H4": 0.52, "H5": 0.05, "H6": 0.06, "H7": 0.09, "H8": 0.14, "N1": -0.81, "N2": -0.88, "N3": -1.26, "N4": -1.22}, "mean_basin_volumes_Å3": {"C": 9.6, "H": 5.6, "O": 17.6, "N": 18.1}}, "structure": {"cell": {"a": 7.542, "b": 8.562, "c": 9.505, "alpha": 74.49, "beta": 80.13, "gamma": 61.67}, "sites": [["C", "2i", 0.0292, 0.2635, 0.1115], ["C", "2i", 0.0601, 0.939, 0.2186], ["C", "2i", 0.0804, 0.0947, 0.2127], ["C", "2i", 0.1307, 0.7975, 0.3382], ["C", "2i", 0.1717, 0.1058, 0.3254], ["C", "2i", 0.2238, 0.8092, 0.4492], ["C", "2i", 0.2474, 0.9608, 0.4451], ["C", "2i", 0.3054, 0.3461, 0.6555], ["C", "2i", 0.395, 0.3198, 0.7843], ["C", "2i", 0.4113, 0.0167, 0.8749], ["C", "2i", 0.4368, 0.4615, 0.7928], ["C", "2i", 0.4472, 0.1606, 0.8916], ["C", "2i", 0.4613, 0.8621, 0.9794], ["H", "2i", -0.0054, 0.9281, 0.131], ["H", "2i", 0.0713, 0.5642, 0.0696], ["H", "2i", 0.1174, 0.6746, 0.3476], ["H", "2i", 0.2027, 0.3306, 0.352], ["H", "2i", 0.2794, 0.6952, 0.5411], ["H", "2i", 0.3195, 0.9669, 0.5314], ["H", "2i", 0.3433, 0.0326, 0.7771], ["H", "2i", 0.4344, 0.7538, 0.965], ["O", "2i", 0.0573, 0.6883, 0.0132], ["N", "2i", 0.0808, 0.3685, 0.1588], ["N", "2i", 0.1703, 0.2706, 0.2883], ["N", "2i", 0.2353, 0.3675, 0.5485], ["N", "2i", 0.4711, 0.5793, 0.7943]], "relaxed_in": "r²SCAN+rVV10", "starting_structure": "a measured one from the Crystallography Open Database"}, "ground_state": {"method": "r²SCAN+rVV10", "program": "our DFT code", "energy_above_hull_meV_per_atom": 307, "magnetic_order": "none"}, "notes_on_the_results": {"notes": ["The remaining notes are on the crystal's structure and ground state.", "Its volume ends 7% smaller than in the measured structure from which it began. The calculation leaves out thermal and zero-point expansion.", "In r²SCAN+rVV10, a gap as narrow as this crystal's is often half the real one, or less."]}, "run_times": {"this_property": ["Our DFT code, r²SCAN+rVV10 single point with Bader charges (52 atoms, 80 k-points): 20 s on 16 vCPUs (AMD EPYC)."]}}